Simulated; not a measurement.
{"formula": "AgInTe2", "space_group": "P-4m2", "property": "refractive index and optical absorption", "method": {"name": "r²SCAN+rVV10 by independent particles, moved to HSE06's gap, without excitons, local fields, phonons or spin–orbit coupling", "program": "dft", "known_error": "In our tests on 54 crystals with direct gaps over 1.2 eV, it missed the refractive index measured below the gap by 3% on average, while Abbe numbers were about a quarter too high, and absorption near the edge was often only half the measured."}, "notes": ["The onsets share the error of HSE06's gap. In our tests on 80 compounds of Cu or Ag, HSE06 missed the measured gap by 0.35 eV on average, and was usually too narrow.", "The remaining notes are on the crystal's structure and ground state.", "The ground state's two gaps alone don't show whether spin–orbit coupling has inverted the bands.", "r²SCAN+rVV10 puts Cu's and Ag's filled d levels too high, so such a compound's gap is typically 0.6 to 1.1 eV too narrow, and can close.", "With spin–orbit coupling a gap in r²SCAN+rVV10 is usually too narrow, unless the bands are inverted, so it needn't be nearer the real one than the gap without."], "caution": "Some of these results are doubtful; see the notes after them.", "structure": {"cell": {"a": 4.518, "c": 6.544}, "sites": [["Ag", "1a", 0, 0, 0], ["In", "1c", 0.5, 0.5, 0.5], ["Te", "2g", 0, 0.5, 0.2431]], "relaxed_in": "r²SCAN+rVV10", "starting_structure": "a calculated one from the Alexandria database"}, "values": {"refractive_index_at_long_wavelengths": 3.07, "electronic_permittivity": 9.42, "refractive_index_at_589_nm": 3.23, "refractive_index_at_589_nm_by_polarisation": {"across c": 3.04, "along c": 3.6}, "birefringence_at_long_wavelengths": 0.075, "birefringence_at_589_nm": 0.566, "abbe_number": null, "onset_of_direct_absorption_at_1_per_μm_eV": 0.74, "onset_above_band_gap_eV": 0.05, "onset_of_direct_absorption_at_10_per_μm_eV": 1.86, "direct_absorption_at_589_nm_per_μm": 17, "efficiency_of_an_ideal_solar_cell_0.5_μm_thick_by_direct_absorption_percent": 21.9}, "measured": ["Measured on AgInTe2 (I-42d): electronic permittivity 6.48 (300 K, E perpendicular to [111]).", "Measured on AgInTe2 (I-42d): electronic permittivity 11.9 (298 K).", "Measured on AgInTe2 (chalcopyrite, I-42d): refractive index 3.4."], "ground_state": {"method": "r²SCAN+rVV10", "program": "dft", "energy_above_hull_meV_per_atom": 10, "magnetic_order": "none"}, "notes_on_the_results": {"notes": ["Every transition is moved up by 0.43 eV, which makes the least direct gap 0.69 eV, as in HSE06. That is also its band gap.", "The transition across r²SCAN+rVV10's least direct gap, at Γ, is allowed: its Kane energy 2|p|²/m is 4.18 eV, as a mean over polarisations (6.3 across c and 0.00 along c). That is summed over the 2 transitions within about 0.03 eV of the lowest.", "Some polarisation reaches 1 per μm at 0.72 eV, and at 0.91 eV all of them do, a spread of 0.20 eV. By axis, it is first reached at 0.72 eV across c and 0.91 eV along c.", "Up to 8 eV, the mean ε₂, smoothed, has peaks of 5.7 at 2.4 eV and 12 at 4.8 eV.", "Light of 589 nm lies above the direct gap, so the index there is the real part of a complex one, which we haven't tested and which can change fast with the wavelength. The mean index doesn't rise from 656 nm to 486, where it is 3.38 and 2.92, so it has no Abbe number.", "Sunlight (AM1.5G) offers 60.8 mA/cm² above the band gap of 0.69 eV, of which a film 500 nm thick on a mirror, with no reflection at its front, absorbs 57.2. With only the radiative loss of a perfect absorber with that gap, a film's efficiency would be 21.9%. That is as uncertain as the absorption near the edge.", "The shift exceeds the gap that it corrects, so the strength of the absorption near the edge is uncertain. If p, d or f levels of Te form a band edge, spin–orbit coupling mixes them, which can shrink the spread between polarisations.", "Spin–orbit coupling, which is left out, narrows the least direct gap by 0.24 eV, and may move the onsets by as much. A solar cell's efficiency could be far from this one.", "The remaining notes are on the crystal's structure and ground state.", "The crystal lies 10 meV per atom above another structure of this formula, a measured one (COD 1509412) in space group I-42d."]}, "run_times": {"this_property": ["HSE06 single point with band energies, 2 runs (4 atoms, 108 k-points): 14 s (bands at 2 k-points) and 20 s (bands at 3 k-points) on 16 vCPUs (AMD EPYC).", "HSE06 single point (4 atoms, 108 k-points): 21 s on 16 vCPUs (AMD EPYC).", "r²SCAN+rVV10 single point with independent-particle optics, 2 runs (4 atoms, 256 k-points): 15 s (1 k-point for the optics, 7 empty bands) and 2.6 min (24 empty bands) on 4 vCPUs (AMD EPYC).", "Together these used 26 vCPU-minutes."]}}